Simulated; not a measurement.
{"formula": "ZnWO4", "space_group": "P2/c", "property": "point defect", "of": {"defect": "W vacancy"}, "method": {"name": "HSE06 supercell at one k-point, with the atoms held where r²SCAN left them after a search in PBEsol, and corrected for its size", "program": "VASP 6.6.1, with our DFT code for the band gap and the permittivities, and pydefect 0.10.1 for the correction", "known_error": "This sort of defect wasn't checked systematically, but donors' levels deeper than 0.1 eV were 0.3 eV from measured ones on average, and anion vacancies' 0.5 eV."}, "notes": ["Charges from +4 to −6 were calculated, in a supercell of 96 atoms whose images lie 11.0 Å apart. There, at one mean-value k-point, away from Γ, VASP relaxed 95 defect structures with PBEsol, and then, with r²SCAN, the best at each charge that the defect held. A relaxation stops, often at its first step in the second functional, once it is predicted to gain under 4 meV more in the first or 8 meV in the second, and that gain is counted. One that runs out of steps may have up to 50 meV left. The size correction (after Kumagai and Oba) uses a static permittivity of 14 to 22 by axis.", "Each charge's spin was chosen at a k-point that splits degenerate levels, and in PBEsol unless another came close there, so a higher one may be the true one. Only the nearest neighbours are listed, so longer bonds may be left out.", "In such a compound of W, HSE06's gap may be too wide as well as too narrow, and the levels' depths err with it.", "The remaining notes are on the crystal's structure and ground state.", "In a wide-gap oxide of Ti, V, Nb, Ta, Mo or W, the gap in r²SCAN is typically 0 to 15% below the measured edge of absorption, by our tests."], "caution": "Some of these results are doubtful; see the notes after them.", "structure": {"cell": {"a": 4.675, "b": 5.725, "c": 4.912, "beta": 90.56}, "sites": [["Zn", "2e", 0, 0.1795, 0.25], ["W", "2f", 0.5, 0.683, 0.25], ["O", "4g", 0.2438, 0.124, 0.5969], ["O", "4g", 0.2832, 0.394, 0.0635]], "relaxed_in": "r²SCAN", "starting_structure": "a measured one from the Crystallography Open Database"}, "values": {"host_band_gap_eV": 4.39, "stable_charges": null, "transition_levels": [{"charges": "+3/+2", "above_valence_band_eV": null, "below_conduction_band_eV": null}, {"charges": "+2/+1", "above_valence_band_eV": 1.26, "below_conduction_band_eV": 3.12}, {"charges": "+1/-1", "above_valence_band_eV": null, "below_conduction_band_eV": null}, {"charges": "-1/-2", "above_valence_band_eV": 2.34, "below_conduction_band_eV": 2.05}, {"charges": "-2/-3", "above_valence_band_eV": 3.43, "below_conduction_band_eV": 0.95}, {"charges": "-3/-6", "above_valence_band_eV": 3.5, "below_conduction_band_eV": 0.88}]}, "ground_state": {"method": "r²SCAN", "program": "our DFT code", "energy_above_hull_meV_per_atom": 0, "magnetic_order": "none"}, "notes_on_the_results": {"notes": ["VASP then ran HSE06 on twelve of the defect's structures and on the perfect cell, with the atoms held. Those are the states that were stable in r²SCAN or might become so, and the hybrid hasn't tested any other charge. The valence-band top is the perfect cell's highest level, moved by r²SCAN's step from its k-point to the true top, and the gap of 4.4 eV is HSE06's by our DFT code. These values leave out spin–orbit coupling, which hardly changes the ground state's gap.", "The study in r²SCAN has these doubts. At a charge of +3, but for the move of the valence-band top to HSE06's, holes are bound hardly more deeply than in the perfect crystal, if at all, and may lie on the host. So that charge isn't counted. With the Fermi level at the conduction-band bottom, Zn on W's site and a distant vacancy of Zn together may cost less, so there this vacancy may turn into such a pair. Whether a charge more positive than +1 is stable isn't known, since that turns on an energy that this method can't give. The hybrid ran only on its structures, so a level beside a charge of +3 isn't settled here either.", "At a charge of 0 its lowest structure was run only without spin, between two states that have spin. So a lower state there may have been missed, and the level that skips it isn't settled.", "A hybrid can put a charge's structures and spins in another order than r²SCAN does, and tends to favour bonds between anions. So any other one that r²SCAN had relaxed was to be repeated too, if by r²SCAN's differences of energy it would come within 0.2 eV of being stable in HSE06, or within 0.8 eV where it has more such bonds than r²SCAN's choice. That added one run, at a charge of +1, but that changes none of the stable states.", "The level (+3/+2) isn't settled, and came out 1.06 eV above the valence-band top and 3.32 eV below the conduction-band bottom. (+2/+1) lies 1.26 eV above the valence-band top and 3.12 eV below the conduction-band bottom. (+1/−1) isn't settled, and came out 1.27 eV above the valence-band top and 3.12 eV below the conduction-band bottom. It takes more than one electron at once (negative U), and there the charge 0 lies 0.51 eV higher. (−1/−2) lies 2.34 eV above the valence-band top and 2.05 eV below the conduction-band bottom. (−2/−3) lies 3.43 eV above the valence-band top and 0.95 eV below the conduction-band bottom. (−3/−6) lies 3.50 eV above the valence-band top and 0.88 eV below the conduction-band bottom. It takes more than one electron at once, but a charge between may be stable, so a negative U isn't shown.", "At a charge of −6, its 6 nearest O (at first 1.79 to 2.14 Å away) move by 0.1 to 0.7 Å outwards. At a charge of −3, with one unpaired electron and 69% of the atoms' spin on one O, one O atom nearby moves 1.8 Å, into the empty site, and then has 1 O at 1.36 Å. At a charge of −2, with two unpaired electrons and 97% of the atoms' spin on two O, one O atom nearby moves 1.0 Å towards the site, and then has 1 O at 1.21 Å, while one other O atom moves 0.7 Å towards the site. At a charge of −1, with one unpaired electron and 91% of the atoms' spin on two O, one O atom nearby moves 1.7 Å, into the empty site, and then has 2 O at 1.31 to 1.43 Å. At a charge of +1, with one unpaired electron and 74% of the atoms' spin on three O, one O atom nearby moves 1.6 Å, into the empty site, and then has 1 O at 1.23 Å, while one other O atom moves 1.4 Å, and 4 atoms have between them formed 2 O–O bonds of 1.23 to 1.40 Å.", "At a charge of −3, HSE06 leaves a force of 1.7 eV/Å, net of any in the perfect cell, on an atom, so that state might gain up to some tenths of an eV by relaxing.", "At a charge of +2 and −2 at least one starting structure didn't settle, or rearranged the whole cell, and is left out. At a charge of −4 or above, the vacancy's holes can bond the anions around it in many ways. So further starting structures brought those anions together, or moved one towards the empty site. The most promising new structures, if any, were also relaxed in r²SCAN, and count where it finds them clearly lower. A still lower one isn't ruled out. At a charge of −6 the correction for the cell's size is 4.7 eV. It takes the charge as a point, and hasn't been tested here at so high a charge, so what rests on that state is less sure than usual.", "Separate calculations, on this crystal or similar ones, suggest that, at a charge of −4, −5 or −6, the vacancy may have a lower structure than this search found, in which an atom of another element has left its own site for the empty one. So the values that this is estimated to change most aren't given, and others may be off by some tenths of an eV. The other values and notes are for the structures that were found, which may persist behind a barrier that wasn't calculated.", "The remaining notes are on the crystal's structure and ground state.", "Learned potentials relaxed some other structures of this formula and put them higher, and DFT didn't calculate them, so one may still be lower."]}, "run_times": {"this_property": ["Our DFT code, r²SCAN single point (12 atoms, 72 k-points): 9 s on 4 vCPUs (Intel Xeon Platinum 8259CL).", "Our DFT code, HSE06 single point with band energies (12 atoms, 48 k-points, bands at 5 k-points): 36 s on 16 vCPUs (AMD EPYC).", "Our DFT code, r²SCAN single point with band energies (12 atoms, 160 k-points, bands at 4 k-points): 10 s on 4 vCPUs (Intel Xeon 6975P-C).", "Our DFT code, r²SCAN DFPT Γ-point phonons, permittivity and Born charges with their ground state (12 atoms, 72 k-points, further k-points of its own for the field's response): 55 s on 4 vCPUs (Intel Xeon 6975P-C).", "pydefect, finite-size charge corrections, 113 runs: 2 to 5 s each on 4 vCPUs, summing to 4.8 min.", "Its runs, timed or not, include those on the perfect crystal, and the semilocal search for the defect's structures."]}}